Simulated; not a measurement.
{"formula": "Rb2ZnSi2O6", "space_group": "C222_1", "property": "refractive index and optical absorption", "method": {"name": "r²SCAN by independent particles, moved to HSE06's gap, without excitons, local fields, phonons or spin–orbit coupling", "program": "dft", "known_error": "In our tests on 54 crystals with direct gaps over 1.2 eV, it missed the refractive index measured below the gap by 3% on average, while Abbe numbers were about a quarter too high, and absorption near the edge was often only half the measured."}, "notes": ["The remaining notes are on the crystal's structure and ground state.", "The gap in r²SCAN is typically 20 to 30% too narrow, by our tests."], "structure": {"cell": {"a": 6.571, "b": 9.616, "c": 10.51}, "sites": [["Rb", "8c", 0.1107, 0.172, 0.4211], ["Zn", "4b", 0, 0.8121, 0.25], ["Si", "8c", 0.1493, 0.4787, 0.6381], ["O", "4a", 0.4746, 0, 0], ["O", "4b", 0, 0.4574, 0.25], ["O", "8c", 0.1467, 0.0707, 0.8679], ["O", "8c", 0.1868, 0.3154, 0.6619]], "relaxed_in": "r²SCAN", "starting_structure": "a guess, made by putting other elements into another crystal's structure, and relaxing or resizing it with learned potentials"}, "values": {"refractive_index_at_long_wavelengths": 1.6, "electronic_permittivity": 2.57, "refractive_index_at_589_nm": 1.61, "refractive_index_at_589_nm_by_polarisation": {"along a": 1.61, "along b": 1.62, "along c": 1.61}, "birefringence_at_long_wavelengths": 0.009, "birefringence_at_589_nm": 0.009, "abbe_number": 68, "onset_of_direct_absorption_at_1_per_μm_eV": 6.01, "onset_above_band_gap_eV": 0.12, "onset_of_direct_absorption_at_10_per_μm_eV": 7.41, "direct_absorption_at_589_nm_per_μm": 0, "efficiency_of_an_ideal_solar_cell_0.5_μm_thick_by_direct_absorption_percent": 0.0}, "ground_state": {"method": "r²SCAN", "program": "dft", "energy_above_hull_meV_per_atom": 0, "magnetic_order": "none"}, "notes_on_the_results": {"notes": ["Every transition is moved up by 1.17 eV, which makes the least direct gap 5.93 eV, as in HSE06. The band gap in HSE06 is 5.89 eV, and without phonons nothing is absorbed between the two.", "The transition across r²SCAN's least direct gap, at Γ, is allowed: its Kane energy 2|p|²/m is 1.46 eV, as a mean over polarisations (0.00 along a, 1.3 along b and 3.1 along c). That is summed over the 2 transitions within about 0.03 eV of the lowest.", "Some polarisation reaches 1 per μm at 5.95 eV, and at 6.34 eV all of them do, a spread of 0.39 eV. By axis, it is first reached at 6.34 eV along a, 6.04 eV along b and 5.95 eV along c.", "Up to 13 eV, the mean ε₂, smoothed by 0.1 eV, has peaks of 2.4 at 10.6 eV and 2.4 at 12.0 eV.", "The onsets share the error of HSE06's gap. In our tests on crystals other than halides to which it gave 4 to 6 eV, HSE06 missed 14 measured band gaps by 0.4 eV on average, nearly always too narrow, and 28 edges of absorption by as much, either way."]}, "run_times": {"this_property": ["HSE06 single point with band energies (22 atoms, 18 k-points, bands at 4 k-points): 16 s on 16 vCPUs (AMD EPYC).", "r²SCAN single point with independent-particle optics (22 atoms, 48 k-points, 24-point k-mesh for the optics, 144 bands, k·p interpolation between the k-points): 75 s on 4 vCPUs (Intel Xeon).", "r²SCAN single point with independent-particle optics (22 atoms, 48 k-points, 1 k-point for the optics, 44 empty bands): 25 s on 4 vCPUs (Intel Xeon).", "Together these used 11 vCPU-minutes."]}}